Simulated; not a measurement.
{"formula": "LaNiGa2", "space_group": "Cmmm", "property": "vacancy", "of": {"defect": "Ga vacancy", "site": ["Ga", "2a", 0, 0, 0], "charge": 0}, "method": {"name": "r²SCAN supercell, relaxed in a fixed cell", "program": "dft", "known_error": "In 25 pure metals the vacancy's energy was 0.3 eV from the measured one on average and up to 1.1 eV off; no alloy or metallic compound was checked, and of magnetic compounds only two oxides, whose O vacancies were 0.3 and 0.9 eV too high."}, "notes": ["It is in a supercell of 48 atoms that repeats every 9.5 Å.", "In the compound the chemical potential of Ga is at most its element's, and wherever it is lower, the vacancy costs less by as much.", "An element's sites are numbered in the order in which the structure lists them."], "values": {"formation_energy_with_its_atom_put_in_its_element_eV": 2.09, "the_same_with_no_atom_moved_eV": 2.28, "element_as": "α-Ga (space group Cmce)", "change_of_net_moment_muB": 0.0}, "structure": {"cell": {"a": 4.234, "b": 17.572, "c": 4.246}, "sites": [["La", "4i", 0, 0.3588, 0], ["Ni", "4j", 0, 0.0712, 0.5], ["Ga", "2a", 0, 0, 0], ["Ga", "2c", 0.5, 0, 0.5], ["Ga", "4j", 0, 0.2093, 0.5]], "relaxed_in": "r²SCAN", "starting_structure": "a calculated one from the Materials Project"}, "ground_state": {"method": "r²SCAN", "program": "dft", "energy_above_hull_meV_per_atom": 0, "magnetic_order": "none"}, "notes_on_the_results": {"notes": ["Of the sites that DFT relaxed, the cheapest is Ga1.", "Relaxing moves the nearest atoms: 4 Ni by 0.08 Å outwards.", "A learned potential (PET-OMat) gave DFT its first guesses, and found no other low minimum by pushing the atoms around this vacancy. Also relaxed: Ga2, 0.06 eV higher (its largest move is La's 0.13 Å); Ga3, 0.14 eV higher (its largest move is Ni's 0.16 Å)."]}, "run_times": {"this_property": ["The learned potential PET-OMat, relaxations of a supercell with a vacancy (47 atoms, 3 defect positions): 41 s on 16 vCPUs (AMD EPYC).", "r²SCAN relaxation in a fixed cell, 4 runs (3×3×3 k-mesh): from 36 s (48 atoms, 4 steps) to 84 s (47 atoms, 5 steps) on 16 vCPUs (Intel Xeon), summing to 4.4 min.", "r²SCAN single point, 13 runs: from 19 s (47 atoms, 3×3×3 k-mesh) to 4.6 min (47 atoms, 150 k-points) on 16 vCPUs (Intel Xeon), summing to 27 min.", "r²SCAN single point (8 atoms, 162 k-points): 15 s on 4 vCPUs (Intel Xeon).", "Together these used 8.5 vCPU-hours.", "Its runs, timed or not, include those on the perfect crystal, but not any shared ones behind its element's energy."]}}